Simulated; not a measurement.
{"what": "the In 3d XPS line, atom by atom", "series": ["the In 3d line in this stack, by the atom's bonds and depth, with typical atoms of the commonest and the most unlike bondings"], "stack": "amorphous SiO₂ on amorphous InGaZnO₄ (model 2)", "model": "The clean cell has 245 atoms and is 11.0 × 11.0 Å in the plane. It repeats 14 Å of amorphous InGaZnO₄ and 13 Å of amorphous SiO₂, with no vacuum. The periodic stack has 14 Å of amorphous InGaZnO₄ and 13 Å of amorphous SiO₂, with two abrupt interfaces and no hydrogen. Both glasses were melted and quenched together, with walls to keep their cations from mixing, on the learned potential NEP89, and then annealed on the learned potential PET-MAD, while a restraint kept the layers from polarising along the normal. This one was chosen from 8 that r²SCAN relaxed, by their energies, gaps, built-in fields and odd coordinations. r²SCAN aged it by keeping whichever of 280 local disturbances lowered it, and relaxed its atoms and its period at a fixed area. It is one model of many possible local structures.", "method": "XPS binding energies by ΔSCF in VASP 6.6.1, with plane waves to 420 eV and PAW potentials, in the screened hybrid HSE06, the meta-GGA r²SCAN and the GGA PBEsol, each self-consistent. A binding energy is the total energy with one core electron taken from one atom, less the ground state's, with the atoms held. The valence electrons relax about the hole. The hole is spherical and has no spin, and the other core electrons are frozen, so there are no multiplets, spin–orbit splittings, satellites or widths. The structures were relaxed beforehand in our DFT code's HSE06. The runs have the one k-point (¼, ¼, ¼). The electron leaves the cell, and the hole's periodic images are removed by this study's own solution of Komsa and Pasquarello's model, with the layers' calculated optical permittivities. That leaves a lone hole at its nearest interface, with the thick layer on each side going on for ever, and with any layer of under 8.5 Å between them as it is. No layer has free carriers. The PAW files are Ga_d, In_d, O, Si_GW and Zn. VASP's warning from BRMIX comes once, as a charged cell's run starts from neutral atoms' densities, and is harmless there. Where mixing didn't settle, a run went on by direct minimisation, and any error from FEXCP is that first try's.", "known_errors": "Against measurements, this study's HSE06 values (r²SCAN's at metals) were off on average by 0.32 eV (28.4%) in 55 shifts of atoms at interfaces or defects (with the right sign in 50 of the 51 of 0.3 eV or more), 0.33 eV (12.1%) in 16 shifts between layers (with the right sign in 16 of the 16 of 0.3 eV or more) and 0.42 eV (42% of a typical shift of 1 eV) in 38 lines counted from another element's or from a metal's Fermi level. Our marks are 25% with nine right signs in ten for each of the first two groups, and 0.5 eV for the third. By those, the first misses. Without GeO₂'s values, whose miss led us to change Ge's PAW file, the first group was 0.29 eV (26.6%) off, and the first misses. 49 more measured values have no calculated one. A measured peak's assignment to a bonding is itself often inferred, and some were measured on another shell, as Ga's and Ge's 3d. Of the shifts in the first two groups, In's 2 were 0.20 eV (41%) off, too small. As a test of the frozen core, HSE06's shifts between gas molecules were set against all-electron ΔSCF in PySCF: In 3d was, in one shift, within 0.01 eV (1%). In r²SCAN, a cell of twice the area moved six shifts in three clean stacks by up to 0.04 eV (4% of a shift of 1 eV), and a 4 × 4 mesh of k-points by up to 0.01. A shift between two layers includes this model's interface dipole. Its error can only be judged from the band offsets, which have the functional's own error too. In our DFT code's HSE06 its barrier for holes from amorphous InGaZnO₄ into amorphous SiO₂, as a mean over its interfaces, is 0.48 eV (30%) under one laboratory's measurement.", "conventions": "A shift is positive where the binding energy is higher, and counts from a layer's mean line in the clean stack: In 3d from that of the amorphous InGaZnO₄. A mean line is that of the layer's regular inner atoms, with their mean initial state and the mean screening of up to three of them. A shift's initial-state part is that of the core's Kohn–Sham level in the ground state, and its final-state part is the rest, which comes from how the hole is screened. Each binding energy is calculated as a difference from the same line in a gas. A shift uses no measured value. The valence edge of amorphous InGaZnO₄ is its bulk's, at the layer's middle in the clean stack, in each functional's own bands, and a crystal's includes spin–orbit coupling. Its distance from this cell's last filled level is our DFT code's, with r²SCAN's for PBEsol. A measurement from the Fermi level is higher by that level's height over the edge. An IAO charge is an atom's charge in our DFT code's intrinsic atomic orbitals, in HSE06, without the hole. Atoms keep their numbers in the clean stack. A depth counts from the plane that divides two layers, which an interface's own atoms can lie on either side of. Interface 1 is amorphous InGaZnO₄ under amorphous SiO₂. Interface 2 is amorphous InGaZnO₄ over amorphous SiO₂.", "mean_lines": [{"line": "In 3d", "layer": "amorphous InGaZnO₄", "inner_atoms": 8, "of_which_a_hole_counts_in_the_mean": 3, "shift_eV": "the zero", "In 3d binding energy from the valence edge of amorphous InGaZnO₄, less that of gaseous InCl₃ from the vacuum, eV": {"HSE06": -10.94, "r²SCAN": -10.19, "PBEsol": -9.98}, "standard_deviation_of_their_initial_state_shifts_in_PBEsol_eV": 0.25, "slope_of_the_layer's_initial_state_shifts_along_z_in_PBEsol_eV_per_nm": -0.07, "part of the line that is screening by the other layers, in the continuum model, eV": 0.05}], "atoms_with_a_hole": [{"atom": "In30", "place": "4.9 Å into the amorphous InGaZnO₄ from interface 1", "bonds_angstrom": {"O222": 2.067, "O245": 2.094, "O215": 2.111, "O105": 2.178, "O191": 2.23}, "iao_charge": 1.23, "In 3d shift, eV": {"HSE06": -0.19, "r²SCAN": -0.18, "PBEsol": -0.15}, "parts_of_PBEsol's_shift_eV": {"initial_state": -0.17, "final_state": 0.02}}, {"atom": "In32", "place": "3.6 Å into the amorphous InGaZnO₄ from interface 1", "bonds_angstrom": {"O126": 2.085, "O82": 2.087, "O105": 2.14, "O107": 2.216, "O234": 2.325}, "iao_charge": 1.21, "In 3d shift, eV": {"HSE06": 0.25, "r²SCAN": 0.23, "PBEsol": 0.21}, "parts_of_PBEsol's_shift_eV": {"initial_state": 0.21, "final_state": 0.0}}, {"atom": "In36", "place": "0.1 Å into the amorphous InGaZnO₄ from interface 1", "bonds_angstrom": {"O134": 1.997, "O221": 2.048, "O233": 2.121, "O120": 2.151, "O87": 2.471}, "iao_charge": 1.34, "In 3d shift, eV": {"HSE06": 0.44, "r²SCAN": 0.42, "PBEsol": 0.43}, "parts_of_PBEsol's_shift_eV": {"initial_state": 0.16, "final_state": 0.27}}, {"atom": "In28", "place": "0.2 Å into the amorphous SiO₂ from interface 1", "bonds_angstrom": {"O120": 2.045, "O180": 2.081, "O241": 2.14, "O113": 2.159, "O207": 2.22}, "iao_charge": 1.3, "In 3d shift, eV": {"HSE06": 1.09, "r²SCAN": 1.04, "PBEsol": 0.97}, "parts_of_PBEsol's_shift_eV": {"initial_state": 0.74, "final_state": 0.23}}, {"atom": "In22", "place": "0.1 Å into the amorphous InGaZnO₄ from interface 2", "bonds_angstrom": {"O206": 2.056, "O227": 2.118, "O209": 2.162, "O81": 2.275, "O92": 2.314, "O83": 2.422}, "iao_charge": 1.26, "In 3d shift, eV": {"HSE06": -0.16, "r²SCAN": -0.15, "PBEsol": -0.13}, "parts_of_PBEsol's_shift_eV": {"initial_state": -0.36, "final_state": 0.23}}, {"atom": "In39", "place": "2.6 Å into the amorphous InGaZnO₄ from interface 2", "bonds_angstrom": {"O70": 2.07, "O236": 2.081, "O101": 2.222, "O231": 2.262, "O84": 2.268, "O68": 2.287}, "iao_charge": 1.23, "In 3d shift, eV": {"HSE06": 0.03, "r²SCAN": 0.03, "PBEsol": 0.03}, "parts_of_PBEsol's_shift_eV": {"initial_state": -0.04, "final_state": 0.07}}, {"atom": "In25", "place": "6.1 Å into the amorphous InGaZnO₄ from interface 2", "bonds_angstrom": {"O73": 2.093, "O239": 2.175, "O119": 2.22, "O109": 2.223, "O115": 2.369, "O110": 2.417}, "iao_charge": 1.23, "In 3d shift, eV": {"HSE06": 0.44, "r²SCAN": 0.42, "PBEsol": 0.37}, "parts_of_PBEsol's_shift_eV": {"initial_state": 0.38, "final_state": -0.01}}, {"atom": "In27", "place": "6.5 Å into the amorphous InGaZnO₄ from interface 2", "bonds_angstrom": {"O238": 2.078, "O245": 2.133, "O72": 2.14, "O105": 2.147, "O179": 2.243}, "iao_charge": 1.17, "In 3d shift, eV": {"HSE06": -0.2, "r²SCAN": -0.2, "PBEsol": -0.18}, "parts_of_PBEsol's_shift_eV": {"initial_state": -0.17, "final_state": -0.01}}], "agreement_of_the_functionals_on_those_shifts": {"margin": 0.1, "all methods": {"on_each_atom's_sign": {"agree": 7, "disagree": 0, "too_close_to_tell": 1}, "on_each_pair's_order": {"agree": 24, "disagree": 0, "too_close_to_tell": 4}}, "r²SCAN against HSE06": {"on_each_atom's_sign": {"agree": 7, "disagree": 0, "too_close_to_tell": 1}, "on_each_pair's_order": {"agree": 24, "disagree": 0, "too_close_to_tell": 4}, "mean_difference": -0.0113, "mean_absolute_difference_as_percent_of_the_mean_size": 4.6, "mean_absolute_difference_in_changes_between_atoms_as_percent_of_their_mean_size": 4.6}, "PBEsol against HSE06": {"on_each_atom's_sign": {"agree": 7, "disagree": 0, "too_close_to_tell": 1}, "on_each_pair's_order": {"agree": 24, "disagree": 0, "too_close_to_tell": 4}, "mean_difference": -0.0188, "mean_absolute_difference_as_percent_of_the_mean_size": 11.8, "mean_absolute_difference_in_changes_between_atoms_as_percent_of_their_mean_size": 12.7}}, "PBEsol's initial-state shifts of all the In atoms, with no hole": [{"layer": "amorphous InGaZnO₄", "bonded_to": "four O", "atoms": 1, "mean_eV": 0.21}, {"layer": "amorphous InGaZnO₄", "bonded_to": "five O", "atoms": 11, "mean_eV": 0.08, "range_eV": [-0.17, 0.74]}, {"layer": "amorphous InGaZnO₄", "bonded_to": "six O", "atoms": 8, "mean_eV": -0.1, "range_eV": [-0.42, 0.38]}], "median minutes for one hole on 32 CPUs, with each functional starting from the last one's orbitals": {"PBEsol": 12.0, "r²SCAN": 7.1, "HSE06": 77.2}, "run_times": ["single points of the ground state in VASP, in PBEsol, then r²SCAN, then HSE06 (245 atoms): 4,567 s on 32 vCPUs (AMD EPYC).", "single points with a core hole in VASP, in PBEsol, then r²SCAN, then HSE06, 8 runs (245 atoms): 4,302 to 7,159 s each on 32 vCPUs (AMD EPYC, Intel Xeon)."]}